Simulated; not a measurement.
{"material": "amorphous B₀.₅Si₀.₅O₀.₇N₀.₇ on GaN", "family": "amorphous insulators on GaN and silicon carbide", "design": {"channel": "GaN", "host": "Si", "guest": "B", "share": 0.5, "nitrogen": 0.5}, "what": "one cell of amorphous B₀.₅Si₀.₅O₀.₇N₀.₇", "formula": "B28N40O38Si28", "method": "Quenched from the melt with the learned potential PET-MAD, which also gave the vibrations, and relaxed with its cell in r²SCAN (our DFT code). The gap with vibrations is from one snapshot, so its difference from the gap at rest is noisy. A gap is at Γ. It passes over one filled level for every 20 anions, and up to as many empty ones that are spread over fewer than ten atoms. The optical permittivity is from r²SCAN in VASP.", "check_against_measurements": {"summary": "Barriers for holes were compared with 18 photoemission values from three groups, mostly of simple oxides on GaN. A change of insulator within one group's values was 0.63 eV off, against 1.03 eV for predicting no change, but among the metal oxides alone it was hardly better than predicting no change. Barriers for electrons failed the same check (1.6 eV off, no better than no change), and oxynitrides, the interface's own dipole and the other properties are unchecked.", "properties": {"barrier for holes": {"bar": "missed, with an error in a change of 0.63 eV, where 0.5 was allowed and predicting no change gives 1.03", "least_change_taken_as_resolved": "0.65 eV"}}, "failed": {"barrier for electrons": "an error in a change of 1.63 eV, against a bar of 0.50 and 1.60 for predicting no change"}}, "known_limit": "Against 12 measured cases on GaN and SiC, ten of this method's conduction edges were within about 0.8 eV, as often high as low. MgO's was about 3 eV too low, and that of an oxide of Al and Ti 1.5 eV too high. So a change in the barrier for electrons between insulators was no better than predicting none.", "caveats": ["By our own rule, a cell is partly crystallised if its cations' strongest Bragg peak is over half a perfect crystal's. Glassy ones have 0.15 to 0.4 of it, and some lie between.", "The hybrid's gaps of these glasses can miss those of real films by about 2 eV either way. Silica's is 9.9 eV against a measured 8.9 (Afanas'ev and Stesmans, 2000), and MgO's barriers on GaN are 2.3 eV for holes and 0.1 for electrons, against a measured 1.2 and 2.8 (Supardan and colleagues, 2019)."], "quench_ps": 13.8, "partly_crystallised": false, "density_g_cm3": 2.211, "optical_permittivity_zz": 2.768, "gap_ev": {"r2scan": 3.85, "hse06": 4.764, "dielectric_dependent_pbe0": 6.532, "dielectric_dependent_pbe0_with_vibrations": 6.349}, "cations": {"B": {"anions_around": 2.964, "median_bond_angstrom": 1.436}, "Si": {"anions_around": 4.0, "median_bond_angstrom": 1.683}}, "largest_force_left_ev_angstrom": 0.053, "structure_from_learned_potential": {"lattice_angstrom": [[11.917, 0.0, 0.0], [0.0, 11.917, 0.0], [0.0, 0.0, 11.917]], "sites_fractional": [["N", 0.0652, 0.4164, 0.6259], ["B", 0.8569, 0.6291, 0.7704], ["O", 0.0311, 0.9015, 0.2913], ["N", 0.1353, 0.4827, 0.8273], ["B", 0.1183, 0.2753, 0.0705], ["N", 0.2582, 0.8938, 0.9424], ["B", 0.1914, 0.4152, 0.9101], ["B", 0.6027, 0.7728, 0.5179], ["Si", 0.9307, 0.2418, 0.2082], ["O", 0.3153, 0.6669, 0.095], ["Si", 0.0952, 0.6167, 0.7936], ["N", 0.6519, 0.8764, 0.4694], ["N", 0.468, 0.9333, 0.9459], ["N", 0.0261, 0.5521, 0.2875], ["Si", 0.9397, 0.3508, 0.5993], ["N", 0.6955, 0.2946, 0.421], ["Si", 0.1612, 0.7636, 0.5956], ["Si", 0.5909, 0.9861, 0.2705], ["Si", 0.6437, 0.02, 0.4913], ["O", 0.3991, 0.7408, 0.9331], ["B", 0.7125, 0.0105, 0.6918], ["O", 0.5487, 0.0909, 0.1891], ["B", 0.5803, 0.8941, 0.9155], ["O", 0.3815, 0.2352, 0.1436], ["Si", 0.0123, 0.4401, 0.7604], ["N", 0.5125, 0.0724, 0.5204], ["O", 0.3436, 0.1778, 0.5515], ["O", 0.9113, 0.3498, 0.7393], ["B", 0.1378, 0.5371, 0.3305], ["N", 0.0922, 0.8339, 0.4866], ["N", 0.5261, 0.137, 0.9437], ["N", 0.1211, 0.3424, 0.9744], ["B", 0.3762, 0.8527, 0.9384], ["O", 0.6607, 0.0605, 0.3621], ["N", 0.5611, 0.4919, 0.3768], ["Si", 0.5899, 0.3549, 0.3609], ["O", 0.1522, 0.5266, 0.4432], ["B", 0.4702, 0.2876, 0.7679], ["B", 0.2862, 0.9263, 0.6912], ["O", 0.6432, 0.2946, 0.0144], ["B", 0.4482, 0.0504, 0.9791], ["Si", 0.2186, 0.8158, 0.4102], ["N", 0.6643, 0.0623, 0.793], ["Si", 0.4325, 0.109, 0.6314], ["B", 0.7399, 0.0143, 0.8789], ["Si", 0.9972, 0.6041, 0.1504], ["O", 0.3639, 0.0923, 0.3358], ["O", 0.2738, 0.747, 0.5157], ["O", 0.7419, 0.9004, 0.7041], ["N", 0.0278, 0.5212, 0.047], ["N", 0.0321, 0.9331, 0.8554], ["B", 0.7465, 0.864, 0.0266], ["O", 0.8074, 0.2294, 0.1471], ["O", 0.6764, 0.7858, 0.0733], ["N", 0.2014, 0.8566, 0.7095], ["Si", 0.1587, 0.5129, 0.5775], ["N", 0.8443, 0.8086, 0.399], ["B", 0.7871, 0.5093, 0.4728], ["Si", 0.424, 0.1614, 0.4396], ["B", 0.7258, 0.8516, 0.374], ["Si", 0.4927, 0.2128, 0.2248], ["Si", 0.5461, 0.6241, 0.3254], ["N", 0.7412, 0.0649, 0.5869], ["Si", 0.2985, 0.6533, 0.2291], ["O", 0.698, 0.5258, 0.5361], ["O", 0.9532, 0.0395, 0.6817], ["O", 0.4692, 0.9261, 0.3043], ["N", 0.4985, 0.3388, 0.8759], ["O", 0.912, 0.2933, 0.3285], ["O", 0.4199, 0.6597, 0.2852], ["O", 0.125, 0.7225, 0.8707], ["N", 0.8745, 0.4294, 0.4967], ["B", 0.3891, 0.6538, 0.0081], ["Si", 0.7607, 0.5791, 0.2122], ["N", 0.9559, 0.5734, 0.783], ["N", 0.4884, 0.1687, 0.7448], ["O", 0.9586, 0.6482, 0.4601], ["N", 0.6816, 0.8716, 0.2584], ["B", 0.3755, 0.9775, 0.3444], ["O", 0.5869, 0.7664, 0.6324], ["O", 0.2907, 0.9293, 0.4009], ["N", 0.0228, 0.3132, 0.129], ["N", 0.9043, 0.2246, 0.5406], ["N", 0.579, 0.6773, 0.4529], ["O", 0.4137, 0.534, 0.7802], ["O", 0.0087, 0.1269, 0.2371], ["N", 0.1326, 0.6397, 0.6543], ["O", 0.5883, 0.8113, 0.8392], ["Si", 0.8849, 0.0864, 0.5692], ["N", 0.1727, 0.957, 0.133], ["Si", 0.4105, 0.4788, 0.6549], ["N", 0.4734, 0.2639, 0.3591], ["B", 0.9144, 0.7636, 0.1063], ["B", 0.6647, 0.772, 0.186], ["O", 0.4504, 0.5568, 0.9924], ["O", 0.5933, 0.3112, 0.2114], ["N", 0.7677, 0.6867, 0.7608], ["N", 0.8164, 0.5826, 0.363], ["B", 0.2539, 0.9695, 0.0385], ["O", 0.9328, 0.0068, 0.4675], ["N", 0.6872, 0.9433, 0.9588], ["O", 0.2298, 0.5399, 0.2599], ["O", 0.2874, 0.4832, 0.6017], ["N", 0.7588, 0.4521, 0.1631], ["Si", 0.0859, 0.0711, 0.1427], ["B", 0.5855, 0.5542, 0.496], ["B", 0.8607, 0.6926, 0.4149], ["O", 0.4295, 0.3453, 0.6798], ["Si", 0.8297, 0.3015, 0.4353], ["O", 0.3021, 0.4145, 0.9326], ["B", 0.0391, 0.4091, 0.0479], ["B", 0.9479, 0.002, 0.7889], ["B", 0.5635, 0.1162, 0.8253], ["N", 0.0371, 0.7477, 0.122], ["N", 0.2131, 0.763, 0.2772], ["N", 0.6409, 0.66, 0.2236], ["Si", 0.1136, 0.8357, 0.2002], ["B", 0.554, 0.2602, 0.9533], ["O", 0.9992, 0.0576, 0.0408], ["N", 0.3376, 0.062, 0.0398], ["B", 0.309, 0.1611, 0.0982], ["N", 0.8676, 0.8591, 0.0437], ["Si", 0.9411, 0.9589, 0.9681], ["Si", 0.1504, 0.8543, 0.8523], ["Si", 0.6732, 0.7836, 0.7353], ["N", 0.8588, 0.0232, 0.8709], ["B", 0.9444, 0.5681, 0.3734], ["Si", 0.9731, 0.8871, 0.417], ["O", 0.3657, 0.9939, 0.6806], ["Si", 0.4232, 0.4639, 0.8959], ["Si", 0.7123, 0.3298, 0.1292], ["O", 0.5058, 0.5276, 0.5801], ["O", 0.1856, 0.1792, 0.1097], ["N", 0.8624, 0.6644, 0.1524]]}, "structure_after_r2scan": {"lattice_angstrom": [[11.627, 0.1, -0.037], [0.1, 11.903, 0.076], [-0.037, 0.076, 12.249]], "sites_fractional": [["N", 0.0751, 0.412, 0.6196], ["B", 0.8542, 0.6242, 0.7597], ["O", 0.0275, 0.8963, 0.2957], ["N", 0.1364, 0.4737, 0.822], ["B", 0.1128, 0.2713, 0.066], ["N", 0.2524, 0.8902, 0.9456], ["B", 0.1913, 0.413, 0.9104], ["B", 0.6047, 0.7794, 0.522], ["Si", 0.924, 0.2408, 0.2033], ["O", 0.3388, 0.6687, 0.1078], ["Si", 0.0996, 0.6099, 0.7849], ["N", 0.6508, 0.8821, 0.4743], ["N", 0.465, 0.9304, 0.9459], ["N", 0.0347, 0.5484, 0.2846], ["Si", 0.9497, 0.3427, 0.5904], ["N", 0.6976, 0.2945, 0.4186], ["Si", 0.1674, 0.7613, 0.5948], ["Si", 0.5853, 0.9916, 0.2795], ["Si", 0.6398, 0.0251, 0.4951], ["O", 0.3974, 0.7373, 0.9372], ["B", 0.7082, 0.0098, 0.6924], ["O", 0.5448, 0.0968, 0.1979], ["B", 0.5781, 0.891, 0.9127], ["O", 0.3753, 0.233, 0.1459], ["Si", 0.0162, 0.4342, 0.7488], ["N", 0.5055, 0.0806, 0.5236], ["O", 0.336, 0.1941, 0.554], ["O", 0.9176, 0.3414, 0.7261], ["B", 0.1487, 0.5369, 0.33], ["N", 0.0907, 0.8277, 0.4881], ["N", 0.5205, 0.1347, 0.9409], ["N", 0.1203, 0.3397, 0.9733], ["B", 0.3738, 0.8495, 0.9412], ["O", 0.6566, 0.0646, 0.3687], ["N", 0.5645, 0.4976, 0.3855], ["Si", 0.588, 0.3596, 0.3641], ["O", 0.1629, 0.5265, 0.4407], ["B", 0.477, 0.2917, 0.7649], ["B", 0.281, 0.93, 0.6892], ["O", 0.6251, 0.2945, 0.0249], ["B", 0.4456, 0.0472, 0.9797], ["Si", 0.2193, 0.8172, 0.4123], ["N", 0.6563, 0.0575, 0.7912], ["Si", 0.4251, 0.1192, 0.6319], ["B", 0.7354, 0.0105, 0.8749], ["Si", 0.0034, 0.6019, 0.1504], ["O", 0.3526, 0.1037, 0.3448], ["O", 0.283, 0.7523, 0.5165], ["O", 0.7395, 0.8992, 0.7034], ["N", 0.0337, 0.5221, 0.0476], ["N", 0.0293, 0.9247, 0.8514], ["B", 0.7446, 0.8668, 0.03], ["O", 0.7958, 0.2298, 0.1494], ["O", 0.6732, 0.7959, 0.0844], ["N", 0.203, 0.8524, 0.7098], ["Si", 0.1684, 0.5105, 0.5719], ["N", 0.8402, 0.8021, 0.3997], ["B", 0.7966, 0.5034, 0.4665], ["Si", 0.4155, 0.172, 0.4442], ["B", 0.7207, 0.8507, 0.3793], ["Si", 0.4854, 0.2181, 0.2319], ["Si", 0.5528, 0.6309, 0.3356], ["N", 0.7376, 0.0672, 0.5912], ["Si", 0.3084, 0.6586, 0.2363], ["O", 0.7129, 0.5259, 0.5351], ["O", 0.9534, 0.0336, 0.6813], ["O", 0.4597, 0.9362, 0.3128], ["N", 0.498, 0.3381, 0.8727], ["O", 0.915, 0.2865, 0.3234], ["O", 0.4235, 0.6735, 0.3048], ["O", 0.1291, 0.7131, 0.8626], ["N", 0.8854, 0.4211, 0.488], ["B", 0.3991, 0.6519, 0.0134], ["Si", 0.76, 0.5797, 0.2084], ["N", 0.9571, 0.5683, 0.769], ["N", 0.4792, 0.1712, 0.7465], ["O", 0.9628, 0.6411, 0.453], ["N", 0.6744, 0.8741, 0.2673], ["B", 0.3637, 0.9883, 0.3511], ["O", 0.5787, 0.7738, 0.632], ["O", 0.2761, 0.9394, 0.4032], ["N", 0.0151, 0.3113, 0.1223], ["N", 0.9117, 0.2169, 0.5351], ["N", 0.5953, 0.6834, 0.4567], ["O", 0.4143, 0.5334, 0.7798], ["O", 0.9958, 0.1187, 0.2236], ["N", 0.1412, 0.635, 0.6502], ["O", 0.5843, 0.8104, 0.8364], ["Si", 0.8845, 0.0808, 0.5699], ["N", 0.1702, 0.9539, 0.1349], ["Si", 0.4245, 0.4849, 0.6558], ["N", 0.4671, 0.2715, 0.362], ["B", 0.9169, 0.7632, 0.1073], ["B", 0.6621, 0.7785, 0.1939], ["O", 0.4595, 0.5545, 0.9905], ["O", 0.585, 0.319, 0.2175], ["N", 0.7608, 0.6814, 0.7564], ["N", 0.8199, 0.5761, 0.3557], ["B", 0.2497, 0.9658, 0.0394], ["O", 0.926, 0.9992, 0.4697], ["N", 0.6861, 0.939, 0.9541], ["O", 0.2431, 0.5422, 0.2623], ["O", 0.3006, 0.4811, 0.5981], ["N", 0.7527, 0.4548, 0.1574], ["Si", 0.0806, 0.068, 0.1351], ["B", 0.5974, 0.5609, 0.5019], ["B", 0.8606, 0.6859, 0.4093], ["O", 0.4596, 0.3529, 0.6732], ["Si", 0.8358, 0.2957, 0.4306], ["O", 0.3025, 0.4236, 0.9388], ["B", 0.0385, 0.4092, 0.0464], ["B", 0.9455, 0.9971, 0.7866], ["B", 0.555, 0.1139, 0.8245], ["N", 0.0423, 0.746, 0.1254], ["N", 0.2166, 0.765, 0.2823], ["N", 0.6409, 0.6652, 0.229], ["Si", 0.1133, 0.8351, 0.2052], ["B", 0.5451, 0.2577, 0.9541], ["O", 0.004, 0.0574, 0.0266], ["N", 0.3357, 0.0577, 0.0429], ["B", 0.3063, 0.1566, 0.0996], ["N", 0.8693, 0.86, 0.0446], ["Si", 0.9412, 0.9562, 0.9631], ["Si", 0.1512, 0.8465, 0.8504], ["Si", 0.6675, 0.7843, 0.7331], ["N", 0.8564, 0.0221, 0.8671], ["B", 0.9501, 0.5648, 0.3663], ["Si", 0.9692, 0.8809, 0.4185], ["O", 0.355, 0.004, 0.6775], ["Si", 0.4257, 0.466, 0.8952], ["Si", 0.7004, 0.3332, 0.1314], ["O", 0.5187, 0.5448, 0.5876], ["O", 0.1801, 0.1754, 0.1078], ["N", 0.8642, 0.6635, 0.1514]]}, "run_times": ["r²SCAN and HSE06 on the channel's crystal in our DFT code (4 atoms): 11 s on 16 vCPUs (Intel Xeon).", "melt, quench and vibrations of the glass with PET-MAD, 6 runs (134 atoms): 2,692 to 3,942 s each on 4 vCPUs (AMD EPYC).", "r²SCAN relaxation of the glass in our DFT code, 6 runs (134 atoms): 124 to 502 s each on 16 vCPUs (AMD EPYC, Intel Xeon).", "levels of the glass in our DFT code, once with HSE06 and twice with dielectric-dependent PBE0, 6 runs (134 atoms): 276 to 557 s each on 16 vCPUs (AMD EPYC, Intel Xeon).", "melt and quench of the insulator on the channel with PET-MAD, 10 runs (319 atoms): 770 to 2,719 s each on 16 vCPUs (AMD EPYC, Intel Xeon).", "r²SCAN relaxation of the stack in our DFT code, 10 runs (409 atoms): 427 to 879 s each on 16 vCPUs (Intel Xeon)."]}